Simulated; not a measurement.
{"formula": "ZrNbSnC", "space_group": "P-3m1", "property": "plasma frequency and Fermi velocity", "method": {"name": "r²SCAN", "program": "The DFT code and BoltzTraP2 26.3.1", "known_error": "In our tests on 28 metals, its plasma frequencies missed the measured ones by 13% in the median and were mostly too high, most of all in the magnets Fe and FeSn, at 1.7 and 2.6 times the measured."}, "notes": ["BoltzTraP2 interpolated the bands from 423 irreducible k-points. The sums over the Fermi surface are at 300 K, without spin–orbit coupling. The plasma frequency is Drude's, unscreened. All electrons are taken to have one mean free path λ, which isn't calculated. Correlations that make electrons heavier are left out."], "values": {"plasma_frequency_eV": 4.44, "rms_fermi_velocity_1e5_m_per_s": 6.0, "resistivity_times_mean_free_path_1e-16_ohm_m2": 16.3, "lowest_plasma_frequency_eV": 2.41, "highest_plasma_frequency_eV": 5.17, "resistivity_times_mean_free_path_along_best_axis_1e-16_ohm_m2": 12.3, "resistivity_times_mean_free_path_along_worst_axis_1e-16_ohm_m2": 46.8}, "structure": {"cell": {"a": 3.325, "c": 14.165}, "sites": [["Zr", "2d", "1/3", "2/3", 0.0894], ["Nb", "2d", "1/3", "2/3", 0.4215], ["Sn", "2d", "1/3", "2/3", 0.7398], ["C", "1a", 0, 0, 0], ["C", "1b", 0, 0, 0.5]], "relaxed_in": "r²SCAN", "starting_structure": "a calculated one from the Open Quantum Materials Database"}, "ground_state": {"method": "r²SCAN", "program": "dft", "energy_above_hull_meV_per_atom": 4, "magnetic_order": "none"}, "notes_on_the_results": {"notes": ["The plasma frequency is 5.17 eV in the ab plane and 2.41 along c, with a root mean square of 4.44. On their own k-mesh, these sums have 0.36 states per eV and atom at the Fermi level.", "The resistivity times λ is 12.3 × 10⁻¹⁶ Ω m² in the ab plane and 46.8 along c, with a harmonic mean of 16.3."]}, "run_times": {"this_property": ["r²SCAN single point with band energies (8 atoms, 432 k-points, bands at 88 k-points): 10 s on 4 vCPUs (Intel Xeon).", "r²SCAN single point with band energies, 4 runs (8 atoms, 432 k-points): from 7 s (bands at 182 k-points) to 12 s (bands at 320 k-points) on 16 vCPUs (AMD EPYC), summing to 37 s.", "BoltzTraP2, band interpolation and Boltzmann transport, 3 runs (8 atoms, 6 bands): from 6 s (88 irreducible k-points) to 7 s (423 irreducible k-points) on 4 vCPUs (AMD EPYC), summing to 19 s.", "Together these used 12 vCPU-minutes."]}}